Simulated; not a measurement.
{"formula": "Cs5Nb2S4Cl9", "space_group": "Immm", "property": "point defect", "of": {"defect": "Nb vacancy"}, "method": {"name": "r²SCAN+rVV10 supercell at one k-point, searched from several starting structures in PBEsol, corrected for its size, and set against HSE06's band edges", "program": "VASP 6.6.1, with our DFT code for the band edges and the permittivity, and pydefect 0.10.1 for the correction", "known_error": "This sort of defect wasn't checked systematically, but donors' levels deeper than 0.1 eV were 0.4 eV from measured ones on average, and anion vacancies' 0.6 eV, and localised holes were up to 0.8 eV too deep; formation energies were 0.5 eV off for Schottky and Frenkel pairs, nearly all in halides, and a like calculation of neutral oxygen vacancies was 0.8 eV off."}, "notes": ["Charges from +3 to −3 were calculated, in a supercell of 60 atoms whose images lie 10.3 Å apart. There, at one mean-value k-point, away from Γ, VASP relaxed 13 defect structures with PBEsol, and then, with r²SCAN+rVV10, the best at each charge that the defect held. A relaxation stops, often at its first step in the second functional, once it is predicted to gain under 4 meV more in the first or 8 meV in the second, and that gain is counted. One that runs out of steps may have up to 50 meV left. The size correction (after Kumagai and Oba) uses a static permittivity of 5.6 to 6.2 by axis.", "The remaining notes are on the crystal's structure and ground state.", "The gap in r²SCAN+rVV10 is typically 20 to 30% too narrow, by our tests."], "caution": "Some of these results are doubtful; see the notes after them.", "structure": {"cell": {"a": 7.167, "b": 10.336, "c": 16.25}, "sites": [["Cs", "2a", 0, 0, 0], ["Cs", "8l", 0, 0.2798, 0.3369], ["Nb", "4j", 0.5, 0, 0.4106], ["S", "8n", 0.2475, 0.4029, 0], ["Cl", "2b", 0, 0.5, 0.5], ["Cl", "8l", 0, 0.254, 0.1295], ["Cl", "8m", 0.2596, 0, 0.2962]], "relaxed_in": "r²SCAN+rVV10", "starting_structure": "a calculated one from the Materials Project"}, "values": {"host_band_gap_eV": 2.69, "stable_charges": [0, -1, -2, -3], "further_charges_may_be_stable": true, "transition_levels": [{"charges": "0/-1", "above_valence_band_eV": 0.79, "below_conduction_band_eV": 1.89, "kind": "hole localised at the defect"}, {"charges": "-1/-2", "above_valence_band_eV": 1.39, "below_conduction_band_eV": 1.29}, {"charges": "-2/-3", "above_valence_band_eV": 2.02, "below_conduction_band_eV": 0.67}], "formation_energy_with_fermi_level_at_valence_band_top_eV": {"0": 2.31, "-1": 3.1, "-2": 4.49, "-3": 6.5}, "formation_energy_with_fermi_level_in_mid_gap_eV": 1.75, "growth_for_these_energies": {"favours_the_defect": "most", "chemical_potentials_from_elements_at_0_K_eV": {"Nb": -4.03}, "in_equilibrium_with": ["elemental S", "solid CsCl from the Materials Project", "solid Cs₂NbSCl₅ from Alexandria"]}, "opposite_growth": {"chemical_potentials_from_elements_at_0_K_eV": {"Nb": -3.47}, "in_equilibrium_with": ["solid CsCl from the Materials Project", "solid NbS₃ from the Materials Project", "solid Cs₂NbSCl₅ from Alexandria"], "adds_to_formation_energy_eV": 0.56}, "unpaired_electrons": {"0": 1, "-1": 0, "-2": 1, "-3": 0}, "capture_of_a_carrier": {"charge_before": -2, "captures": "hole", "zero_phonon_line_eV": 1.39, "relaxation_energy_eV": 0.82, "mean_phonon_energy_meV": 15, "huang_rhys_factor": 53.6, "classical_barrier_to_nonradiative_capture_eV": 0.1, "emission_peak_if_radiative_eV": 0.57, "emission_width_at_300_K_eV": 0.49}}, "ground_state": {"method": "r²SCAN+rVV10", "program": "our DFT code", "energy_above_hull_meV_per_atom": 0, "magnetic_order": "none"}, "notes_on_the_results": {"notes": ["Aligned by the mean electrostatic potential, HSE06's valence-band top lies 0.41 eV below r²SCAN+rVV10's, and its conduction-band bottom 0.42 eV above r²SCAN+rVV10's, whose gap is 1.86 eV with the supercell's settings. Unless it is said below, a deep level stays put while those edges move, so its depth changes by that edge's shift.", "At the level (0/−1) the hole is localised on a bonded pair of Nb that were 2.90 Å apart. Its energy is taken from the orbital that it empties, in the distorted cell with that orbital filled, since r²SCAN would spread it out, and moves with the valence-band top from r²SCAN to HSE06. It isn't known whether the defect can turn positive, since no starting structure put a second hole into the first one's distortion.", "At a charge of −1, one S atom nearby moves 1.1 Å towards the site, and then has 2 S at 1.97 to 2.37 Å, while one other S atom moves 1.0 Å towards the site. At a charge of −2, with one unpaired electron and 85% of the atoms' spin on four S, one Cl atom nearby moves 1.3 Å away from the site, and then has 5 Cs at 3.33 to 3.63 Å and 3 Cl at 3.44 to 3.47 Å, while one other Cl atom moves 1.3 Å away from the site. At a charge of −3, one Cl atom nearby moves 1.3 Å away from the site, and then has 5 Cs at 3.32 to 3.60 Å and 3 Cl at 3.40 to 3.49 Å, while one other Cl atom moves 1.3 Å away from the site. At a charge of 0 the defect has the localised hole. It is shared by two Nb that were already bonded, and hold 39% of its orbital each. Their bond lengthens from 2.90 to 3.08 Å. The first Nb's 4 bonds to S, of 2.52 Å, hardly change, and its 4 bonds to Cl, of 2.51 to 2.65 Å, shorten by between 0.02 and 0.07 Å. Farther out, one Cl at 5.68 Å moves most, by 0.16 Å inwards.", "At a charge of −2 the defect can capture a hole from the valence-band top, which frees 1.39 eV. The atoms then move, by 9.7 amu^½ Å in mass-weighted distance, and give 0.82 eV to phonons, so the emission peaks at 0.57 eV. Of that relaxation, 0.27 eV is the correction for the cell's size, mostly for the ions' polarisation beyond it. The motion and its forces are only those within the cell. By the forces that set off that motion, the phonons' mean energy is 15 meV, and so the Huang–Rhys factor is 54. That makes the band 0.26 eV wide at half its height in the cold, and 0.49 eV at 300 K. The two states' parabolas cross 0.10 eV up, which is the classical barrier to capture without light. Any error in HSE06's gap passes into these energies. Stiff modes rule the phonons' mean energy, so the Huang–Rhys factor is a lower bound. The hole is taken from its band's edge, though by this method it first traps itself in this crystal, by 0.40 eV, which would lower the zero-phonon line by as much. In our tests in GaN, this method's emission peaks were 0.15 to 0.9 eV too low.", "Two or more of the vacancy's holes can bond the anions around it in many ways, and the search began from few of those. In our tests on cations' vacancies a wider one lowered some states by over 1 eV, and changed the stable charges of 25 of 38, mostly by adding a positive one low in the gap. So at the charges that hold that many holes the energy may be too high, and a stable charge or a level may be missing or wrong. By this method a hole also traps itself in the perfect crystal, by 0.40 eV, so no more than the rest of its depth binds it to the defect.", "Cl₂ is taken as no richer than at 1000 K and 1 bar, and all else is at 0 K. With the Fermi level less than 0.52 eV below the conduction-band bottom its energy is below zero, so it would form until it had pushed the Fermi level back.", "The size correction reaches 2.8 eV, so the energy at a charge of −3 is less sure. By this method, the last electron at a charge of −3 is bound hardly more deeply, if at all, than one that traps itself in the perfect crystal, which gains 0.69 eV with its self-interaction avoided. So it may belong or pass to the host, and that charge may not be stable. Only the nearest neighbours are listed, so longer bonds may be left out. HSE06 often makes so wide a gap too narrow, by a few tenths of an eV or, in the widest, by over 2 eV, so levels may lie further from one edge or both than is given, and one just inside the true gap may be missed. The edges' error also passes into the formation energies of charged states, and of those with a shallow or localised carrier."]}, "run_times": {"this_property": ["Our DFT code, r²SCAN single point, 2 runs (20 atoms): 14 s (24 k-points) and 35 s (72 k-points) on 4 vCPUs (AMD EPYC).", "Our DFT code, r²SCAN single point with band energies, 2 runs (20 atoms, 24 k-points): 12 s (bands at 24 k-points) and 25 s (bands at 35 k-points) on 16 vCPUs (AMD EPYC).", "Our DFT code, HSE06 single point (20 atoms, 32 k-points): 1.7 min on 32 vCPUs (Intel Xeon).", "Our DFT code, r²SCAN single point with band energies (20 atoms, 45 k-points, bands at 4 k-points): 16 s on 4 vCPUs (AMD EPYC).", "Our DFT code, r²SCAN DFPT Γ-point phonons, permittivity and Born charges with their ground state (20 atoms, 24 k-points, further k-points of its own for the field's response): 68 s on 16 vCPUs (AMD EPYC).", "pydefect, finite-size charge corrections, 29 runs: 2 to 3 s each on 4 vCPUs (AMD EPYC), summing to 75 s.", "Its runs, timed or not, include those on the perfect crystal, and any on an element, but not those behind its hull of competing phases."]}}